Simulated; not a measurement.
{"formula": "Tl3NbSe4", "space_group": "I-43m", "property": "surface energy and band edges", "of": {"face": "(1 1 1)", "terminations": ["3 Se, with Tl3Nb at 0.80 Å and 3 Se at 2.27 Å beneath it as cut", "Se, with Se at 2.27 Å beneath it as cut"]}, "method": {"name": "r²SCAN+rVV10 on a slab, with HSE06 for the band edges that are marked so", "program": "dft", "known_error": "In our tests on ten faces, ionisation energies were on average 0.4 eV off in HSE06 and 0.8 in r²SCAN, and up to 1.1 and 1.7 too low (MgO), and seven faces' affinities 0.3 and 0.4 eV off on average, and up to 0.9 and 1.2; the surface energy is untested."}, "notes": ["The band edges are the crystal's own, and leave out the face's states in the gap, which either side may hold.", "The cut isn't flat, but goes round some atoms.", "The cut breaks 11.2 Tl–Se (3.21 Å) bonds per nm², besides 11.2 Tl–Se (3.85 Å) contacts, for the two new faces together.", "The slab's two sides differ, so its energy and stress are their means, and any pair of numbers is in the order of the terminations.", "The slab is bare and stoichiometric. A learned potential (PET-OMat) chose its cut and starting positions, from which r²SCAN+rVV10 relaxed it, with its middle held. A reconstruction may have been missed.", "The remaining notes are on the crystal's structure and ground state.", "The gap in r²SCAN+rVV10 is typically 20 to 30% too narrow, by our tests.", "With spin–orbit coupling a gap in r²SCAN+rVV10 is usually too narrow, so it needn't be nearer the real one than the gap without."], "structure": {"cell": {"a": 7.858}, "sites": [["Tl", "6b", 0, 0.5, 0.5], ["Nb", "2a", 0, 0, 0], ["Se", "8c", 0.1768, 0.1768, 0.1768]], "relaxed_in": "r²SCAN+rVV10", "starting_structure": "a calculated one from the Materials Project", "slab": {"atoms": 64, "thickness_A": 18.1, "surface_cell": {"a": 11.11, "b": 11.11, "gamma": 60.0}}}, "values": {"mean_surface_energy_J_per_m2": 0.38, "ionisation_energy_eV": [6.07, 6.12], "electron_affinity_eV": [3.9, 3.94], "ionisation_energy_hse06_eV": [6.25, 6.29], "electron_affinity_hse06_eV": [3.64, 3.68], "filled_surface_states_above_valence_top_eV": 0.38, "mean_tensile_surface_stress_averaged_over_directions_N_per_m": 0.4, "outer_atoms_move_out_from_slab_middle_A": [{"Se": -0.21}, {"Se": 0.0}]}, "ground_state": {"method": "r²SCAN+rVV10", "program": "dft", "energy_above_hull_meV_per_atom": 0, "magnetic_order": "none"}, "notes_on_the_results": {"notes": ["The values leave out spin–orbit coupling, which takes the crystal's gap from 2.18 to 1.91 eV, and can move both band edges."]}, "run_times": {"this_property": ["The learned potential PET-OMat, first guess at the structure, which DFT may not use (8 atoms): 7 s on 4 vCPUs (Intel Xeon).", "The learned potential PET-OMat, screening and relaxations of candidate slabs, 4 runs (at most 128 atoms): from 60 s (1 face) to 3.0 min (8 faces) on 16 vCPUs (AMD EPYC), summing to 8.0 min.", "r²SCAN+rVV10 relaxation in a fixed cell, 2 runs (24 atoms, 9 k-points, cell with vacuum, 5 steps): 26 s to 2.2 min each on 4 vCPUs (Intel Xeon).", "r²SCAN+rVV10 single point, 4 runs: from 9 s (8 atoms, 45 k-points) to 37 s (24 atoms, 9 k-points, cell with vacuum) on 4 vCPUs, summing to 90 s.", "r²SCAN+rVV10 relaxation in a fixed cell, 4 runs (cell with vacuum): from 15 s (40 atoms, 4 k-points, 6 steps) to 61 s (64 atoms, 4 k-points, 7 steps) on 16 vCPUs, summing to 2.5 min.", "r²SCAN+rVV10 single point, 8 runs (cell with vacuum): from 6 s (40 atoms, 4 k-points) to 4.9 min (64 atoms, 35 k-points) on 16 vCPUs, summing to 7.2 min.", "r²SCAN+rVV10 single point, 5 runs: from 13 s (8 atoms, 60 k-points) to 3.5 min (8 atoms, 945 k-points) on 4 vCPUs (Intel Xeon), summing to 4.8 min.", "r²SCAN+rVV10 single point with band energies, 3 runs (cell with vacuum): from 46 s (40 atoms, 9 k-points, bands at 10 k-points) to 1.9 min (64 atoms, 4 k-points, bands at 6 k-points) on 16 vCPUs (Intel Xeon), summing to 3.9 min.", "r²SCAN+rVV10 single point with band energies, 2 runs (8 atoms, bands at 1 k-point): 7 s (3×3×3 k-mesh) and 8 s (32 k-points) on 4 vCPUs (Intel Xeon).", "HSE06 single point (8 atoms, 32 k-points): 13 s on 16 vCPUs (Intel Xeon).", "HSE06 single point, 3 runs (4 k-points, cell with vacuum): from 19 s (24 atoms) to 54 s (40 atoms) on 16 vCPUs, summing to 1.7 min.", "Together these used 6.9 vCPU-hours.", "These runs were for 4 cuts of its faces together."]}}